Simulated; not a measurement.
{"formula": "Ba2MgAl7", "space_group": "P-4m2", "property": "Bader charges", "method": {"name": "r²SCAN, with Bader's analysis of the density", "program": "our DFT code", "known_error": "In our tests on over 100 crystals, our DFT code's and VASP's mean charges of an element differed by 0.01 e in the median, and by about 0.3 e at most, in perchlorates, where our DFT code's match a calculation with all the electrons."}, "notes": ["Sites are numbered by element in the order of the structure's list, and are given only where an element's atoms differ by 0.05 e or more.", "A Bader charge is not an oxidation state: in a salt it's usually smaller, and in an alloy it also counts how the atoms share the space.", "Our own script averages the atoms' charges, and gives any maximum of the density on a bond between two like atoms of a non-metal or metalloid to those atoms.", "Electrons between the atoms, as in an electride, count as an atom's unless the density has a maximum there."], "structure": {"cell": {"a": 4.587, "c": 11.58}, "sites": [["Ba", "2g", 0, 0.5, 0.2571], ["Mg", "1a", 0, 0, 0], ["Al", "1b", 0.5, 0.5, 0], ["Al", "1c", 0.5, 0.5, 0.5], ["Al", "1d", 0, 0, 0.5], ["Al", "2g", 0, 0.5, 0.6291], ["Al", "2g", 0, 0.5, 0.8626]], "relaxed_in": "r²SCAN", "starting_structure": "a calculated one from the Alexandria database"}, "values": {"mean_charges_e": {"Ba": 1.14, "Mg": 1.39, "Al": -0.52}, "charges_of_unlike_sites_e": {"Al1": -0.28, "Al2": -0.19, "Al3": -0.19, "Al4": -0.42, "Al5": -1.09}, "mean_basin_volumes_Å3": {"Ba": 27.3, "Mg": 8.3, "Al": 25.8}}, "ground_state": {"method": "r²SCAN", "program": "our DFT code", "energy_above_hull_meV_per_atom": 0, "magnetic_order": "none"}, "run_times": {"this_property": ["Our DFT code, r²SCAN single point with Bader charges (10 atoms, 384 k-points): 20 s on 4 vCPUs (AMD EPYC)."]}}